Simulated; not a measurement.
{"formula": "In3PO4", "space_group": "P6_3", "property": "point defect", "of": {"defect": "F on O's site", "site": ["O", "6c", 0.1319, 0.5513, 0.6177]}, "method": {"name": "DD-RSH-CAM supercell at one k-point, with the atoms held where r²SCAN left them after a search in PBEsol, and corrected for its size", "program": "VASP 6.6.1, with our DFT code for the band gap and the permittivities, our DFT code for the step to the valence-band top, and pydefect 0.10.1 for the correction", "known_error": "Seventeen donors' levels were 0.19 eV from measured ones on average, but the six deeper than 0.1 eV were 0.4 off and the worst 1.7. Any check of this hybrid's levels against measurement, here or in the notes, used r²SCAN's step from the supercell's highest filled level to the valence-band top. None was repeated with the hybrid's own step, which is used here. That step is calculated in our DFT code, and is taken to be the same in VASP."}, "notes": ["Charges from +1 to −1 were calculated, in a supercell of 48 atoms whose images lie 9.6 Å apart. There, at one mean-value k-point, away from Γ, VASP relaxed twelve defect structures with PBEsol, and then, with r²SCAN, the best at each charge that the defect held. A relaxation stops, often at its first step in the second functional, once it is predicted to gain under 4 meV more in the first or 8 meV in the second, and that gain is counted. One that runs out of steps may have up to 50 meV left. The size correction (after Kumagai and Oba) uses a static permittivity of 19.4 to 19.8 by axis. Of two sites it is on the one that is lowest at a charge of +1, by 0.01 eV in PBEsol. Its other charges were started only there, and on another site its levels may differ.", "Only the nearest neighbours are listed, so longer bonds may be left out.", "The remaining notes are on the crystal's structure and ground state.", "The gap of an oxide of Zn, Cd, In or tetravalent Sn in r²SCAN is often half the real one."], "caution": "Some of these results are doubtful; see the notes after them.", "structure": {"cell": {"a": 8.324, "c": 4.835}, "sites": [["In", "6c", 0.0871, 0.351, 0], ["P", "2b", "1/3", "2/3", 0.5107], ["O", "2b", "1/3", "2/3", 0.1896], ["O", "6c", 0.1319, 0.5513, 0.6177]], "relaxed_in": "r²SCAN", "starting_structure": "a calculated one, made by putting other elements into a structure from the Materials Project or the Crystallography Open Database and relaxing it with the learned potential PET-OMat"}, "values": {"host_band_gap_eV": 1.3, "stable_charges": [1, 0, -1], "transition_levels": [{"charges": "+1/0", "above_valence_band_eV": 0.92, "below_conduction_band_eV": 0.38}, {"charges": "0/-1", "above_valence_band_eV": 0.93, "below_conduction_band_eV": 0.37}]}, "ground_state": {"method": "r²SCAN", "program": "our DFT code", "energy_above_hull_meV_per_atom": 51, "magnetic_order": "none"}, "notes_on_the_results": {"notes": ["VASP then ran DD-RSH-CAM on three of the defect's structures and on the perfect cell, with the atoms held. Those are the states that were stable in r²SCAN or might become so, and the hybrid hasn't tested any other charge. The valence-band top is the perfect cell's highest level, moved by DD-RSH-CAM's own step from its k-point to the true top, and the gap of 1.3 eV is DD-RSH-CAM's by our DFT code. The step from the perfect cell's highest filled level to the valence-band top is 0.35 eV, by two DD-RSH-CAM runs in our DFT code on r²SCAN's structures: the perfect supercell at its one k-point, and the crystal's own cell on a k-mesh. Having only one k-point shifts that level, usually downwards through the exact exchange, and counting the step from it cancels that error. DD-RSH-CAM's share of exact exchange falls from 100% at short range to 15% at long range, which is the inverse of the crystal's electronic permittivity, and is half way between at 0.4 Å.", "As the Fermi level rises through the gap, the defect's charge goes from +1 to 0, then −1. (+1/0) lies 0.92 eV above the valence-band top and 0.38 eV below the conduction-band bottom. (0/−1) lies 0.93 eV above the valence-band top and 0.37 eV below the conduction-band bottom.", "Counting from the valence-band top, the study from r²SCAN's energies, in HSE06's gap of 1.2 eV, has (+1/−1) at 0.59 eV. That puts (+1/−1) 0.59 eV below HSE06's conduction-band bottom.", "At a charge of +1, it has 1 P at 1.61 Å, where O had 1 P at 1.55 Å. At a charge of 0, with one unpaired electron and 68% of the atoms' spin on six In, it has 1 P at 1.61 Å, where O had 1 P at 1.55 Å. At a charge of −1, it has 2 In at 2.20 to 2.25 Å, where O had 1 P at 1.55 Å and 2 In at 2.40 Å (of which 1 P is now 3.21 Å away), and lies 0.7 Å off the site, and one P atom has moved 1.0 Å away from the defect's site.", "At a charge of +1, DD-RSH-CAM leaves a force of 1.4 eV/Å, net of any in the perfect cell, on an atom, so that state might gain up to some tenths of an eV by relaxing.", "The charge 0 is stable by only 0.01 eV, which is within this method's error, so it may not be stable at all. In our tests on nine oxides of Zn, Cd or main-group metals, DD-RSH-CAM's gap was always wider than the measured one, by 0.7 eV on average. So this gap may be too wide, and levels may lie nearer one edge or both than is given."]}, "run_times": {"this_property": ["Our DFT code, r²SCAN DFPT permittivity and Born charges with their ground state (16 atoms, 96 k-points, further k-points of its own for the field's response): 44 s on 16 vCPUs (AMD EPYC).", "Our DFT code, RPA@r²SCAN dielectric matrix at one q-point with its ground state (16 atoms, 2 k-points, 1,210 empty bands, 150 eV screening cutoff): 30 s on 16 vCPUs (Intel Xeon).", "Our DFT code, DD-RSH-CAM single point (16 atoms, 96 k-points): 1.8 min on 16 vCPUs (AMD EPYC).", "Our DFT code, DD-RSH-CAM's screened stand-in single point with band energies (16 atoms, 96 k-points, bands at 4 k-points): 3.4 min on 16 vCPUs (AMD EPYC).", "Our DFT code, r²SCAN single point (16 atoms, 45 k-points): 10 s on 4 vCPUs (Intel Xeon).", "Our DFT code, HSE06 single point with band energies (16 atoms, 96 k-points, bands at 4 k-points): 3.0 min on 16 vCPUs (AMD EPYC).", "Our DFT code, r²SCAN single point with band energies (16 atoms, 96 k-points, bands at 4 k-points): 21 s on 4 vCPUs (AMD EPYC).", "Our DFT code, r²SCAN DFPT Γ-point phonons, permittivity and Born charges with their ground state (16 atoms, 96 k-points, further k-points of its own for the field's response): 85 s on 16 vCPUs (AMD EPYC).", "pydefect, finite-size charge corrections, 13 runs: 2 to 4 s each on 4 vCPUs, summing to 34 s.", "Our DFT code, DD-RSH-CAM single point of the perfect supercell for the step to the valence-band top (48 atoms, 1 k-point): 32 s on 16 vCPUs (Intel Xeon).", "Our DFT code, DD-RSH-CAM single point with band edges for the step to the valence-band top (16 atoms, 80 k-points): 2.8 min on 16 vCPUs (Intel Xeon).", "Its runs, timed or not, include those on the perfect crystal, and the semilocal search for the defect's structures."]}}